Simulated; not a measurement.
{"subject": "Diffusion of W along the coincidence interface of Mo(110) with Ru(0001)", "series": ["Solutes and the host's own atoms diffusing along the coincidence interface of Mo(110) with Ru(0001), in which the moving element changes", "Diffusion of W along interfaces of Mo (bcc), in which the liner or cap changes"], "method": "Plane-wave PAW r²SCAN, at a cutoff of 450 eV, with no spin–orbit coupling, zero-point energy, tunnelling or entropy. The periodic cell has 154 sites and one defect, 9.5 Å from its images. Its size is fixed, as are the atoms at its second interface, 13.3 Å away through the Mo and 8.7 Å on the other side. The perfect crystal's cell has 128 sites, and meshes that are about as dense. A learned potential proposed the defect's forms and the hops between them, some of several atoms at once, from 4.5 Å into the Mo, where heights are negative, to 1.0 Å beyond the interface. The guest wasn't tried on the sites of the Ru or inside that, where it may lie lower. An optimiser of ours then relaxed on r²SCAN's forces the forms that might be lowest, and the forms and saddles of the lowest routes, aiming at 0.03 eV/Å, on 4 k-points and with a Gaussian smearing of 0.25 eV. Those runs had no spin. It passed by those of the host's hops that the potential, corrected by the case's DFT results, put about 0.3 eV or more under their route's top. Hops in which atoms pass from site to site in a ring round the cell were left out. Each relaxed hop was traced from end to end, in steps that move no atom by more than about 1 Å, so a short one may have no points but its ends and its top. No frequencies were calculated. Each energy is a single point on 24 k-points, with a search for lower electronic states, extrapolated from a smearing of 0.15 eV. There the program solves a few k-points and interpolates to the rest, and the search's trials take a coarser mesh. The other methods are such single points on r²SCAN's deciding structures, on 24 k-points, scaled to their own volume of Mo: PBEsol (360 eV, lengths × 0.9932) and RPBE (360 eV, lengths × 1.008). Lengths, charges and moments are r²SCAN's. A route is a chain of hops that carries W on without end, at least partly along the named direction, and its migration barrier is its highest point over that defect's lowest form. A guest and its vacancy or extra atom travel together, within about half the cell's width, so routes on which they part are left out. Each activation energy counts from the lowest state in its own cell, so where the interface binds the mover it can have a higher one than the crystal and still carry more. An activation energy adds the cost of forming that defect from the lowest state of W in the same cell, with the host's atoms taken from or given to the perfect crystal.", "known_errors": "In random cases without a gap, a second search, twice as hard and on another potential, changed the easiest direction's value by 0.03 eV on average (2% of the mean value), and by over 0.1 eV in 4 of 32, and the other direction's by 0.02 eV on average (1% of the mean value), and by over 0.1 eV in 3 of 32. In tests, mostly of metals' grain boundaries, a new search in a cell of about twice the area changed the easiest direction's value by 0.15 eV on average (8% of the mean value), and by over 0.1 eV in 7 of 12, and the other direction's by 0.13 eV on average (6% of the mean value), and by over 0.1 eV in 3 of 11. One ordered boundary or interface at 0 K isn't a real one, which is more disordered and has many routes.", "lab_check": "This sort missed its lab check, of activation energies along wires' interfaces. Differences between liners or caps were off by 0.39 eV, or 128% of their measured size. Real liners and caps are often amorphous, and ours are crystals.", "clean_interface": {"method": "r²SCAN", "surface_cells_of_wire_and_partner": [15, 16], "angle_between_their_shortest_lattice_vectors_deg": 24.7, "wire_strain_percent": 0, "partner_principal_strains_percent": [3.0, 0.9], "wire_thickness_A": 13.3, "partner_thickness_A": 8.6, "wire_atoms_in_a_full_layer": 15, "wire_atoms_added_at_the_interface": 0, "wires_outer_layers": [{"atoms": 15, "spacing_from_the_partners_first_layer_A": 2.27}], "pairs_across_the_interface": {"Mo-Ru": {"shortest_A": 2.43, "within_3.6_A": {"pairs_per_nm2": 51.3, "mean_A": 2.94}}}, "work_of_separation_J_m2": 4.95, "work_of_parting_one_layer_within_the_wire_J_m2": 5.99, "found_by": "learned potentials' searches over translations and the number of the wire's atoms, with the lowest forms relaxed in r²SCAN. The orientation and termination were chosen, and the interface was kept sharp."}, "in_the_perfect_crystal": [{"defect": "W on a site", "searched": {"PET-MAD": {"starts": 5, "forms": 1}, "r²SCAN": {"forms": 1}}, "forms": [{"form": "A", "W": {"neighbours_A": {"Mo": [2.73, 2.73, 2.73, 2.73, 2.73, 2.73, 2.73, 2.73, 3.15, 3.15, 3.15, 3.15, 3.15, 3.15]}, "next_atom_beyond_those_A": 4.46, "Voronoi_volume_A3": 15.7, "from_the_nearest_Mo_site_A": 0.0, "Bader_charge_e": -0.18}, "over_the_lowest_form_eV": {"r²SCAN": 0.0}}], "lowest_form_over_the_lowest_state_of_W_here_eV": {"r²SCAN": 0.0, "PBEsol": 0.0, "RPBE": 0.0}}, {"defect": "W in place of Mo, with one Mo vacancy", "searched": {"PET-MAD": {"starts": 25, "forms": 6, "paths": 16}, "r²SCAN": {"forms": 6, "paths": 1}}, "forms": [{"form": "A", "W": {"neighbours_A": {"Mo": [2.71, 2.71, 2.71, 2.71, 2.75, 2.75, 2.75, 2.75, 3.14, 3.14, 3.14, 3.14, 3.18]}, "next_atom_beyond_those_A": 4.41, "Voronoi_volume_A3": 15.9, "from_the_nearest_Mo_site_A": 0.03, "Bader_charge_e": -0.25}, "emptiest_Mo_site_before_it_was_emptied": {"neighbours_A": {"Mo": [2.73, 2.73, 2.73, 2.73, 2.73, 2.73, 2.73, 2.73, 3.15, 3.15, 3.15, 3.15, 3.15, 3.15]}, "next_atom_beyond_those_A": 4.46, "Voronoi_volume_A3": 15.6}, "nearest_atom_to_that_site_now_A": 2.71, "W_to_that_A": 3.12, "over_the_lowest_form_eV": {"r²SCAN": 0.0}}, {"form": "B", "W": {"neighbours_A": {"Mo": [2.7, 2.71, 2.71, 2.73, 2.73, 2.73, 2.73, 3.12, 3.13, 3.13, 3.16, 3.16, 3.16]}, "next_atom_beyond_those_A": 4.43, "Voronoi_volume_A3": 17.1, "from_the_nearest_Mo_site_A": 0.02, "Bader_charge_e": -0.12}, "emptiest_Mo_site_before_it_was_emptied": {"neighbours_A": {"Mo": [2.73, 2.73, 2.73, 2.73, 2.73, 2.73, 2.73, 2.73, 3.15, 3.15, 3.15, 3.15, 3.15, 3.15]}, "next_atom_beyond_those_A": 4.46, "Voronoi_volume_A3": 15.6}, "nearest_atom_to_that_site_now_A": 2.7, "W_to_that_A": 2.71, "over_the_lowest_form_eV": {"r²SCAN": 0.05}}], "lowest_form_over_the_lowest_state_of_W_here_eV": {"r²SCAN": 3.06, "PBEsol": 2.97, "RPBE": 2.76}, "main_hops": [{"hop": 1, "between_forms": ["B", "B"], "atoms_that_move_A": [["W", 2.69]], "W_at_the_top": {"neighbours_A": {"Mo": [2.67, 2.67, 2.67, 2.67, 2.67, 2.67]}, "next_atom_beyond_those_A": 3.37, "Voronoi_volume_A3": 19.4, "Bader_charge_e": -0.01}, "top_over_its_two_ends_eV": {"r²SCAN": [1.6, 1.6]}, "top_over_the_lowest_form_eV": {"r²SCAN": 1.65}}], "lowest_route_in_any_direction": {"hops_in_a_repeat": 5, "repeat_A": 2.74, "highest_hop": 1, "migration_barrier_eV": {"r²SCAN": 1.65, "PBEsol": 1.5, "RPBE": 1.46}}}, {"defect": "W as an interstitial, or on a site beside an interstitial Mo atom", "not_calculated": "The learned potential put this defect's forms, and any routes that it found, over 1 eV above another's."}], "at_the_interface": [{"defect": "W on a site", "searched": {"PET-MAD": {"starts": 34, "forms": 18}, "r²SCAN": {"forms": 18}}, "forms": [{"form": "A", "W": {"height_A": -3.37, "neighbours_A": {"Mo": [2.72, 2.73, 2.73, 2.73, 2.73, 2.73, 2.74, 2.76, 3.1, 3.12, 3.14, 3.15, 3.15, 3.16]}, "next_atom_beyond_those_A": 4.41, "Voronoi_volume_A3": 15.6, "from_the_nearest_Mo_site_A": 0.01, "Bader_charge_e": -0.16}, "over_the_lowest_form_eV": {"r²SCAN": 0.0}}, {"form": "B", "W": {"height_A": -1.13, "neighbours_A": {"Ru": [2.51, 2.92, 3.02], "Mo": [2.69, 2.69, 2.72, 2.72, 2.76, 2.76, 3.12, 3.14, 3.2, 3.23]}, "next_atom_beyond_those_A": 3.53, "Voronoi_volume_A3": 15.6, "from_the_nearest_Mo_site_A": 0.01, "Bader_charge_e": 0.1}, "over_the_lowest_form_eV": {"r²SCAN": 0.04}}, {"form": "C", "W": {"height_A": -1.13, "neighbours_A": {"Ru": [2.47, 2.97, 3.11], "Mo": [2.68, 2.7, 2.75, 2.75, 2.76, 2.77, 3.08, 3.13, 3.19, 3.23]}, "next_atom_beyond_those_A": 3.56, "Voronoi_volume_A3": 15.8, "from_the_nearest_Mo_site_A": 0.01, "Bader_charge_e": 0.1}, "over_the_lowest_form_eV": {"r²SCAN": 0.06}}], "lowest_form_over_the_lowest_state_of_W_here_eV": {"r²SCAN": 0.0, "PBEsol": 0.0, "RPBE": 0.0}}, {"defect": "W in place of Mo, with one Mo vacancy", "searched": {"PET-MAD": {"starts": 292, "forms": 278, "paths": 418}, "r²SCAN": {"forms": 29, "paths": 10, "further_tops_looked_at": 5}}, "forms": [{"form": "A", "W": {"height_A": -3.33, "neighbours_A": {"Mo": [2.67, 2.69, 2.69, 2.73, 2.73, 2.75, 2.76, 2.76, 3.12, 3.13, 3.14, 3.15, 3.18]}, "next_atom_beyond_those_A": 4.39, "Voronoi_volume_A3": 15.8, "from_the_nearest_Mo_site_A": 0.13, "Bader_charge_e": -0.23}, "emptiest_Mo_site_before_it_was_emptied": {"height_A": -1.14, "neighbours_A": {"Ru": [2.43], "Mo": [2.65, 2.69, 2.75, 2.75, 2.76, 2.82, 3.04, 3.1]}, "next_atom_beyond_those_A": 3.19, "Voronoi_volume_A3": 15.9}, "nearest_atom_to_that_site_now_A": 2.26, "W_to_that_A": 3.01, "over_the_lowest_form_eV": {"r²SCAN": 0.0}}, {"form": "B", "W": {"height_A": -3.33, "neighbours_A": {"Mo": [2.67, 2.7, 2.7, 2.7, 2.73, 2.75, 2.75, 2.76, 3.14, 3.14, 3.15, 3.15, 3.16]}, "next_atom_beyond_those_A": 4.37, "Voronoi_volume_A3": 15.8, "from_the_nearest_Mo_site_A": 0.07, "Bader_charge_e": -0.22}, "emptiest_Mo_site_before_it_was_emptied": {"height_A": -1.14, "neighbours_A": {"Ru": [2.43], "Mo": [2.65, 2.69, 2.75, 2.75, 2.76, 2.82, 3.04, 3.1]}, "next_atom_beyond_those_A": 3.19, "Voronoi_volume_A3": 15.9}, "nearest_atom_to_that_site_now_A": 2.26, "W_to_that_A": 3.21, "over_the_lowest_form_eV": {"r²SCAN": 0.0}}, {"form": "C", "W": {"height_A": -3.33, "neighbours_A": {"Mo": [2.68, 2.7, 2.7, 2.72, 2.72, 2.73, 2.76, 3.1, 3.11, 3.12, 3.15, 3.17, 3.17]}, "next_atom_beyond_those_A": 4.43, "Voronoi_volume_A3": 16.9, "from_the_nearest_Mo_site_A": 0.11, "Bader_charge_e": -0.12}, "emptiest_Mo_site_before_it_was_emptied": {"height_A": -1.14, "neighbours_A": {"Ru": [2.43], "Mo": [2.65, 2.69, 2.75, 2.75, 2.76, 2.82, 3.04, 3.1]}, "next_atom_beyond_those_A": 3.19, "Voronoi_volume_A3": 15.9}, "nearest_atom_to_that_site_now_A": 2.26, "W_to_that_A": 2.62, "over_the_lowest_form_eV": {"r²SCAN": 0.06}}, {"form": "D", "W": {"height_A": -1.08, "neighbours_A": {"Ru": [2.61, 2.73, 2.83], "Mo": [2.68, 2.7, 2.71, 2.77, 2.79, 3.09, 3.12, 3.2]}, "next_atom_beyond_those_A": 3.34, "Voronoi_volume_A3": 17.1, "from_the_nearest_Mo_site_A": 0.15, "Bader_charge_e": 0.21}, "emptiest_Mo_site_before_it_was_emptied": {"height_A": -1.12, "neighbours_A": {"Ru": [2.46, 2.98, 3.12], "Mo": [2.67, 2.7, 2.75, 2.75, 2.75, 2.77, 3.08, 3.14, 3.19]}, "next_atom_beyond_those_A": 3.23, "Voronoi_volume_A3": 15.7}, "nearest_atom_to_that_site_now_A": 2.3, "W_to_that_A": 2.52, "over_the_lowest_form_eV": {"r²SCAN": 0.5}}, {"form": "E", "W": {"height_A": -1.14, "neighbours_A": {"Ru": [2.45, 3.05], "Mo": [2.65, 2.65, 2.79, 2.79, 2.8, 2.98, 3.11, 3.14]}, "next_atom_beyond_those_A": 3.23, "Voronoi_volume_A3": 17.2, "from_the_nearest_Mo_site_A": 0.13, "Bader_charge_e": 0.15}, "emptiest_Mo_site_before_it_was_emptied": {"height_A": -1.12, "neighbours_A": {"Ru": [2.46, 2.98, 3.12], "Mo": [2.67, 2.7, 2.75, 2.75, 2.75, 2.77, 3.08, 3.14, 3.19]}, "next_atom_beyond_those_A": 3.23, "Voronoi_volume_A3": 15.7}, "nearest_atom_to_that_site_now_A": 2.3, "W_to_that_A": 2.71, "over_the_lowest_form_eV": {"r²SCAN": 0.59}}, {"form": "F", "W": {"height_A": -1.16, "neighbours_A": {"Ru": [2.45, 3.13], "Mo": [2.64, 2.64, 2.71, 2.75, 2.75, 2.82, 3.08, 3.17]}, "next_atom_beyond_those_A": 3.22, "Voronoi_volume_A3": 16.2, "from_the_nearest_Mo_site_A": 0.04, "Bader_charge_e": 0.04}, "emptiest_Mo_site_before_it_was_emptied": {"height_A": -1.13, "neighbours_A": {"Ru": [2.57, 2.77, 2.97], "Mo": [2.72, 2.72, 2.72, 2.75, 2.75, 2.76, 3.04, 3.14, 3.16, 3.21]}, "next_atom_beyond_those_A": 3.71, "Voronoi_volume_A3": 15.5}, "nearest_atom_to_that_site_now_A": 2.5, "W_to_that_A": 3.01, "over_the_lowest_form_eV": {"r²SCAN": 0.87}}, {"form": "G", "W": {"height_A": -1.12, "neighbours_A": {"Ru": [2.47, 2.82, 3.02], "Mo": [2.66, 2.72, 2.77, 2.8, 2.87, 3.0, 3.06]}, "next_atom_beyond_those_A": 3.25, "Voronoi_volume_A3": 17.3, "from_the_nearest_Mo_site_A": 0.15, "Bader_charge_e": 0.18}, "emptiest_Mo_site_before_it_was_emptied": {"height_A": -1.1, "neighbours_A": {"Mo": [2.67, 2.67, 2.71, 2.71, 2.75, 2.75, 3.16, 3.16, 3.19, 3.27], "Ru": [2.69, 2.69, 2.92, 3.38]}, "next_atom_beyond_those_A": 4.21, "Voronoi_volume_A3": 15.4}, "nearest_atom_to_that_site_now_A": 2.52, "W_to_that_A": 2.52, "over_the_lowest_form_eV": {"r²SCAN": 0.87}}], "lowest_form_over_the_lowest_state_of_W_here_eV": {"r²SCAN": 1.96, "PBEsol": 1.96, "RPBE": 1.74}, "main_hops": [{"hop": 1, "between_forms": ["G", "D"], "atoms_that_move_A": [["W", 2.38]], "W_at_the_top": {"height_A": -1.04, "neighbours_A": {"Ru": [2.54, 2.68, 2.69], "Mo": [2.65, 2.7, 2.71, 2.74]}, "next_atom_beyond_those_A": 3.18, "Voronoi_volume_A3": 17.8, "Bader_charge_e": 0.29}, "top_over_its_two_ends_eV": {"r²SCAN": [0.78, 1.15]}, "top_over_the_lowest_form_eV": {"r²SCAN": 1.65}}, {"hop": 2, "between_forms": ["F", "E"], "atoms_that_move_A": [["Mo", 2.83]], "Mo_at_the_top": {"height_A": -1.09, "neighbours_A": {"Ru": [2.38, 3.09], "W": [2.58], "Mo": [2.69, 2.81, 2.83, 3.06]}, "next_atom_beyond_those_A": 3.14, "Voronoi_volume_A3": 18.7, "Bader_charge_e": 0.34}, "top_over_its_two_ends_eV": {"r²SCAN": [0.95, 1.22]}, "top_over_the_lowest_form_eV": {"r²SCAN": 1.81}}, {"hop": 3, "between_forms": ["one that isn't listed", "one that isn't listed"], "atoms_that_move_A": [["Mo", 2.63]], "Mo_at_the_top": {"height_A": -1.08, "neighbours_A": {"Ru": [2.44, 2.94, 3.1], "Mo": [2.58, 2.65, 2.76, 3.13], "W": [2.84]}, "next_atom_beyond_those_A": 3.32, "Voronoi_volume_A3": 18.9, "Bader_charge_e": 0.37}, "top_over_the_lowest_form_eV": {"r²SCAN": 1.84}}], "lowest_route_along_[-111]": {"hops_in_a_repeat": 46, "repeat_A": {"[-111]": 18.19, "[1-12]": 12.86}, "highest_hop": 3, "migration_barrier_eV": {"r²SCAN": 1.84, "PBEsol": 1.75, "RPBE": 1.69}}, "lowest_route_along_[1-12]": {"hops_in_a_repeat": 46, "repeat_A": {"[-111]": 18.19, "[1-12]": 12.86}, "highest_hop": 3, "migration_barrier_eV": {"r²SCAN": 1.84, "PBEsol": 1.75, "RPBE": 1.69}}}, {"defect": "W as an interstitial, or on a site beside an interstitial Mo atom", "not_calculated": "The learned potential put this defect's forms, and any routes that it found, over 1 eV above another's."}], "result": {"in the perfect crystal": {"carried_in_r²SCAN_by": "W in place of Mo, with one Mo vacancy", "activation_energy_eV": {"r²SCAN": 4.71, "PBEsol": 4.47, "RPBE": 4.21}}, "along [-111]": {"carried_in_r²SCAN_by": "W in place of Mo, with one Mo vacancy", "activation_energy_eV": {"r²SCAN": 3.8, "PBEsol": 3.71, "RPBE": 3.43}}, "along [1-12]": {"carried_in_r²SCAN_by": "W in place of Mo, with one Mo vacancy", "activation_energy_eV": {"r²SCAN": 3.8, "PBEsol": 3.71, "RPBE": 3.43}}, "segregation_energy_eV_negative_if_bound": {"r²SCAN": 0.01, "PBEsol": 0.01, "RPBE": 0.01}, "easiest_top_over_the_lowest_state_in_the_perfect_crystal_eV": {"r²SCAN": 3.81, "PBEsol": 3.72, "RPBE": 3.43}, "easiest_direction_less_the_perfect_crystal_eV": {"r²SCAN": -0.91, "PBEsol": -0.76, "RPBE": -0.78}, "agreement": "The methods agree on the sign. In r²SCAN, PBEsol and RPBE the activation energy is lower along the interface. They span 0.15 eV, or 16% of the largest.", "with_the_segregation_energy_counted": {"about": "That difference plus the segregation energy is the change in the activation energy of the flux of W, while it's dilute and in equilibrium with the perfect crystal. A strongly bound one soon fills its sites, and then gains less.", "easiest_direction_less_the_perfect_crystal_eV": {"r²SCAN": -0.9, "PBEsol": -0.75, "RPBE": -0.78}, "agreement": "The methods agree on the sign. In r²SCAN, PBEsol and RPBE that flux has a lower activation energy along the interface. They span 0.15 eV, or 17% of the largest."}, "log10_rates": {"about": "The common logarithm of (kT/h) exp(−E/kT), per second, with that activation energy as E. The prefactor is assumed, and entropies and correlation are left out, so it may be off by a few powers of ten.", "at_100_C": {"easiest direction": {"r²SCAN": -38.4, "PBEsol": -37.2, "RPBE": -33.4, "spread": 5.0}, "perfect crystal": {"r²SCAN": -50.7, "PBEsol": -47.5, "RPBE": -44.0, "spread": 6.7}}, "at_400_C": {"easiest direction": {"r²SCAN": -15.3, "PBEsol": -14.6, "RPBE": -12.5, "spread": 2.8}, "perfect crystal": {"r²SCAN": -22.1, "PBEsol": -20.3, "RPBE": -18.4, "spread": 3.7}}}}, "structures": {"of": "W in place of Mo, with one Mo vacancy, at the interface, relaxed in r²SCAN", "cell_A": [[-5.4571, -7.7175, 0.0], [11.8238, -2.5725, 0.0], [-0.0549, -0.0776, 21.9907]], "interface_at_z_A": 11.0, "symbols": "Ru Ru Ru Ru Ru Ru Ru Ru Ru Ru Ru Ru Ru Ru Ru Ru Mo Mo Mo Mo Mo Mo Mo Mo Mo Mo Mo Mo Mo Mo Mo Ru Ru Ru Ru Ru Ru Ru Ru Ru Ru Ru Ru Ru Ru Ru Ru Ru Ru Ru Ru Ru Ru Ru Ru Ru Ru Ru Ru Ru Ru Ru Ru Ru Ru Ru Ru Ru Ru Ru Ru Ru Ru Ru Ru Ru Ru Ru Ru Mo Mo Mo Mo Mo Mo Mo Mo Mo Mo Mo Mo Mo Mo Mo Mo Mo Mo Mo Mo Mo Mo Mo Mo Mo Mo Mo Mo Mo Mo Mo Mo Mo Mo Mo Mo Mo Mo Mo Mo Mo Mo Mo Mo Mo Mo Mo Mo Mo Mo Mo Mo Mo Mo Mo Mo Mo Mo Mo Mo Mo Mo Mo Mo Mo Mo Mo Mo Mo Mo Mo Mo Mo W", "lowest_form_A": [[-4.12, 8.64, 18.44], [-11.72, 2.64, 18.4], [0.66, 8.27, 18.49], [-7.13, 1.98, 18.39], [-9.25, 3.71, 18.49], [0.15, 2.76, 18.44], [-2.31, 1.55, 18.52], [-4.58, 3.24, 18.42], [-6.79, 4.8, 18.42], [2.68, 3.8, 18.52], [-1.99, 4.21, 18.43], [-4.28, 6.01, 18.56], [-6.74, 7.57, 18.43], [3.0, 6.54, 18.44], [0.48, 5.59, 18.4], [-1.85, 7.04, 18.44], [-9.6, 2.37, 20.7], [1.36, 2.37, 20.7], [-6.78, 2.48, 20.73], [-7.78, 4.97, 20.73], [3.18, 4.98, 20.74], [-4.1, 2.36, 20.73], [-5.05, 4.92, 20.72], [-5.85, 7.53, 20.72], [4.89, 7.47, 20.71], [-1.38, 2.41, 20.74], [-2.33, 5.04, 20.72], [-3.19, 7.56, 20.73], [0.4, 4.86, 20.71], [-0.48, 7.5, 20.7], [2.23, 7.55, 20.7], [-2.6, 8.32, 12.15], [-10.23, 2.43, 12.12], [2.28, 7.92, 12.03], [-5.54, 1.95, 12.15], [-7.65, 3.44, 12.14], [1.76, 2.49, 12.05], [-0.69, 1.36, 12.15], [-2.98, 2.92, 12.14], [-5.2, 4.67, 12.08], [-7.6, 6.14, 12.18], [-0.44, 4.15, 12.06], [-2.67, 5.65, 12.08], [-5.07, 7.36, 12.14], [-7.14, 8.92, 12.19], [2.04, 5.26, 12.13], [-0.18, 6.87, 12.1], [-4.14, 8.65, 14.25], [0.02, -0.01, 14.26], [0.69, 8.19, 14.23], [-7.09, 2.0, 14.24], [-9.29, 3.68, 14.26], [0.2, 2.72, 14.21], [-2.3, 1.53, 14.28], [-4.55, 3.2, 14.24], [-6.8, 4.77, 14.24], [2.69, 3.8, 14.28], [-2.02, 4.26, 14.2], [-4.3, 5.94, 14.26], [-6.62, 7.48, 14.26], [2.98, 6.55, 14.24], [0.45, 5.42, 14.18], [-1.81, 6.98, 14.24], [-2.55, 8.43, 16.31], [-10.19, 2.39, 16.3], [2.25, 7.98, 16.32], [-5.49, 1.91, 16.33], [-7.72, 3.49, 16.33], [1.77, 2.52, 16.31], [-0.71, 1.44, 16.33], [-2.98, 3.0, 16.34], [-5.21, 4.67, 16.3], [-7.54, 6.2, 16.35], [-0.45, 4.18, 16.33], [-2.72, 5.71, 16.32], [-5.05, 7.35, 16.34], [4.56, 6.43, 16.34], [2.05, 5.27, 16.33], [-0.24, 6.92, 16.29], [-4.98, 8.92, 0.96], [0.47, 1.19, 0.96], [-2.24, 8.92, 0.96], [-8.62, 3.77, 0.95], [2.29, 3.76, 0.96], [-4.98, 1.2, 0.95], [-5.88, 3.78, 0.99], [-6.79, 6.34, 0.97], [4.11, 6.34, 0.97], [-2.25, 1.19, 0.96], [-3.16, 3.78, 0.97], [-4.07, 6.35, 0.97], [-0.43, 3.76, 0.97], [-1.34, 6.34, 0.96], [1.38, 6.33, 0.96], [-5.89, 7.65, 3.2], [5.02, 7.64, 3.19], [-3.16, 7.65, 3.19], [-9.53, 2.5, 3.19], [1.38, 2.5, 3.19], [-0.43, 7.64, 3.19], [-6.8, 2.51, 3.19], [-7.71, 5.08, 3.19], [3.2, 5.08, 3.19], [2.29, 7.64, 3.18], [-4.07, 2.5, 3.19], [-4.98, 5.08, 3.2], [-1.34, 2.5, 3.2], [-2.25, 5.08, 3.19], [0.47, 5.07, 3.19], [-6.8, 6.38, 5.43], [4.11, 6.38, 5.43], [-4.07, 6.38, 5.44], [-4.99, 8.95, 5.42], [0.47, 1.23, 5.42], [-1.35, 6.38, 5.42], [-2.26, 8.96, 5.43], [-8.63, 3.81, 5.43], [2.29, 3.8, 5.42], [1.38, 6.38, 5.42], [-4.99, 1.24, 5.42], [-5.9, 3.81, 5.42], [-2.25, 1.24, 5.42], [-3.17, 3.81, 5.42], [-0.44, 3.81, 5.42], [-7.71, 5.12, 7.66], [3.19, 5.11, 7.65], [-4.99, 5.12, 7.65], [-5.91, 7.69, 7.66], [5.01, 7.7, 7.66], [-2.24, 5.11, 7.66], [-3.18, 7.7, 7.65], [-9.54, 2.54, 7.66], [0.45, 5.1, 7.66], [-0.44, 7.68, 7.64], [-6.8, 2.54, 7.63], [2.28, 7.69, 7.63], [-4.06, 2.55, 7.65], [-1.34, 2.56, 7.66], [-8.69, 3.85, 9.87], [2.29, 3.84, 9.89], [-5.91, 3.79, 9.85], [-6.77, 6.46, 9.9], [3.99, 6.43, 9.86], [-3.14, 3.9, 9.86], [-4.08, 6.39, 9.89], [-5.02, 8.96, 9.89], [0.46, 1.34, 9.87], [-1.4, 6.43, 9.86], [-2.2, 9.06, 9.87], [1.33, 6.38, 9.84], [-4.95, 1.2, 9.86], [-2.24, 1.34, 9.88], [1.35, 2.56, 7.67]], "top_of_the_easiest_route_A": [[-4.12, 8.64, 18.44], [-11.72, 2.64, 18.4], [0.66, 8.27, 18.49], [-7.13, 1.98, 18.39], [-9.25, 3.71, 18.49], [0.15, 2.76, 18.44], [-2.31, 1.55, 18.52], [-4.58, 3.24, 18.42], [-6.79, 4.8, 18.42], [2.68, 3.8, 18.52], [-1.99, 4.21, 18.43], [-4.28, 6.01, 18.56], [-6.74, 7.57, 18.43], [3.0, 6.54, 18.44], [0.48, 5.59, 18.4], [-1.85, 7.04, 18.44], [-9.6, 2.37, 20.7], [1.36, 2.37, 20.7], [-6.78, 2.48, 20.73], [-7.78, 4.97, 20.73], [3.18, 4.98, 20.74], [-4.1, 2.36, 20.73], [-5.05, 4.92, 20.72], [-5.85, 7.53, 20.72], [4.89, 7.47, 20.71], [-1.38, 2.41, 20.74], [-2.33, 5.04, 20.72], [-3.19, 7.56, 20.73], [0.4, 4.86, 20.71], [-0.48, 7.5, 20.7], [2.23, 7.55, 20.7], [-2.56, 8.33, 12.16], [-10.11, 2.38, 12.15], [2.27, 7.92, 12.01], [-5.54, 2.0, 12.15], [-7.66, 3.46, 12.15], [1.75, 2.54, 12.04], [-0.65, 1.38, 12.01], [-2.96, 2.92, 12.15], [-5.18, 4.67, 12.06], [-7.59, 6.19, 12.16], [-0.5, 4.29, 12.12], [-2.72, 5.7, 12.13], [-5.07, 7.43, 12.1], [-7.2, 8.96, 12.22], [2.05, 5.27, 12.16], [-0.17, 6.91, 12.13], [-4.12, 8.64, 14.25], [0.05, 0.02, 14.22], [0.7, 8.22, 14.24], [-7.08, 2.01, 14.24], [-9.3, 3.7, 14.25], [0.19, 2.72, 14.22], [-2.24, 1.53, 14.23], [-4.55, 3.21, 14.23], [-6.79, 4.79, 14.23], [2.69, 3.79, 14.26], [-2.05, 4.27, 14.24], [-4.32, 5.96, 14.26], [-6.61, 7.5, 14.25], [2.98, 6.56, 14.25], [0.48, 5.47, 14.26], [-1.8, 7.0, 14.26], [-2.54, 8.44, 16.31], [-10.19, 2.4, 16.3], [2.27, 7.99, 16.31], [-5.48, 1.92, 16.33], [-7.71, 3.5, 16.32], [1.78, 2.53, 16.32], [-0.7, 1.44, 16.33], [-2.98, 2.99, 16.34], [-5.21, 4.68, 16.3], [-7.54, 6.21, 16.35], [-0.44, 4.19, 16.33], [-2.73, 5.72, 16.33], [-5.05, 7.36, 16.34], [4.57, 6.44, 16.33], [2.06, 5.26, 16.34], [-0.23, 6.94, 16.3], [-4.98, 8.9, 0.96], [0.47, 1.17, 0.95], [-2.25, 8.91, 0.96], [-8.62, 3.76, 0.95], [2.28, 3.75, 0.96], [-4.99, 1.18, 0.95], [-5.89, 3.76, 0.98], [-6.79, 6.33, 0.97], [4.1, 6.32, 0.97], [-2.26, 1.17, 0.96], [-3.17, 3.76, 0.97], [-4.07, 6.34, 0.98], [-0.44, 3.75, 0.97], [-1.34, 6.33, 0.96], [1.37, 6.32, 0.96], [-5.9, 7.62, 3.2], [5.0, 7.62, 3.18], [-3.17, 7.62, 3.2], [-9.54, 2.47, 3.19], [1.37, 2.47, 3.19], [-0.45, 7.62, 3.2], [-6.81, 2.48, 3.19], [-7.73, 5.05, 3.19], [3.19, 5.04, 3.19], [2.27, 7.61, 3.19], [-4.09, 2.48, 3.19], [-4.99, 5.05, 3.21], [-1.36, 2.48, 3.19], [-2.27, 5.05, 3.2], [0.46, 5.04, 3.19], [-6.82, 6.34, 5.43], [4.08, 6.33, 5.4], [-4.09, 6.35, 5.45], [-5.01, 8.92, 5.42], [0.45, 1.2, 5.4], [-1.38, 6.34, 5.44], [-2.28, 8.92, 5.43], [-8.64, 3.77, 5.41], [2.26, 3.76, 5.42], [1.34, 6.34, 5.42], [-5.01, 1.2, 5.43], [-5.91, 3.77, 5.43], [-2.29, 1.2, 5.41], [-3.19, 3.77, 5.44], [-0.46, 3.76, 5.42], [-7.73, 5.08, 7.65], [3.16, 5.05, 7.61], [-5.0, 5.08, 7.67], [-5.93, 7.68, 7.69], [4.95, 7.63, 7.6], [-2.27, 5.04, 7.68], [-3.2, 7.67, 7.69], [-9.57, 2.51, 7.64], [1.36, 2.46, 7.64], [0.43, 5.02, 7.65], [-0.48, 7.63, 7.67], [-6.83, 2.5, 7.65], [2.23, 7.61, 7.64], [-4.1, 2.49, 7.67], [-1.38, 2.46, 7.62], [2.29, 3.78, 9.86], [-5.96, 3.77, 9.86], [-6.74, 6.45, 9.87], [3.83, 6.28, 9.88], [-3.17, 3.84, 9.88], [-4.11, 6.41, 9.9], [0.75, -0.42, 9.91], [-0.35, 3.42, 9.89], [-1.42, 6.33, 9.9], [-2.28, 9.06, 9.87], [1.25, 6.29, 9.86], [-4.99, 1.15, 9.88], [-2.18, 1.21, 9.85], [-8.77, 3.8, 9.89]]}, "run_times": ["search for forms and paths on the learned potential PET-MAD, 16 runs (127 to 154 atoms): 1 to 3,818 s each on 8 vCPUs (AMD EPYC, AMD EPYC 9755, Intel Xeon).", "search for forms and paths on the learned potential PET-MAD, 2 runs (153 to 155 atoms): 2,870 to 13,141 s each on 16 vCPUs (AMD EPYC 9755).", "force constants on the learned potential PET-MAD, from which DFT's optimiser starts, 15 runs (153 to 154 atoms): 56 to 479 s each on 8 vCPUs (AMD EPYC 9755).", "r²SCAN relaxations of forms, paths and saddles in the DFT code, 17 runs (153 to 154 atoms): 14 to 160 s each on one H100.", "r²SCAN single point, with a search for lower electronic states, in the DFT code, 17 runs (127 to 154 atoms): 32 to 76 s each on one H100.", "PBEsol stresses of the perfect crystal, for its lattice, in the DFT code (1 atoms): 5 s on 16 vCPUs (AMD EPYC).", "PBEsol single point, with a search for lower electronic states, in the DFT code, 10 runs (127 to 154 atoms): 23 to 33 s each on one H100.", "RPBE stresses of the perfect crystal, for its lattice, in the DFT code (1 atoms): 4 s on 16 vCPUs (AMD EPYC).", "RPBE single point, with a search for lower electronic states, in the DFT code, 10 runs (127 to 154 atoms): 17 to 34 s each on one H100.", "r²SCAN single point, with a search for lower electronic states, in the DFT code (154 atoms): 64 s on one H200.", "PBEsol single point, with a search for lower electronic states, in the DFT code, 2 runs (128 to 154 atoms): 26 to 32 s each on one H200.", "RPBE single point, with a search for lower electronic states, in the DFT code, 2 runs (128 to 154 atoms): 15 to 27 s each on one H200.", "r²SCAN relaxations of forms, paths and saddles in the DFT code, 7 runs (127 to 128 atoms): 433 to 1,752 s each on 8 vCPUs (Intel Xeon).", "r²SCAN single point, with a search for lower electronic states, in the DFT code (128 atoms): 265 s on 16 vCPUs (AMD EPYC)."]}